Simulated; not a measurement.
{"formula": "VO2", "space_group": "I4/m", "property": "band gap", "method": {"name": "HSE06, without phonons or spin–orbit coupling", "program": "dft", "known_error": "In our tests on seven magnetic oxides of Ti or V, HSE06's gap was 0.9 to 2.2 eV wider than the measured one."}, "notes": ["The least direct gap is taken within one spin.", "HSE06's band edges were sought on its k-mesh, at points where the ground state's bands lie at or near their edges, and where its own levels pointed to a narrower gap. So a place that symmetry doesn't fix is usually taken from those bands, and is only rough.", "HSE06 can hold up moments and open a false gap in a compound that is really a metal, as many with one d electron or a mixed valence are.", "Coordinates of k are in the reciprocal axes of the conventional cell.", "The remaining notes are on the crystal's structure and ground state.", "r²SCAN+U can choose the wrong magnetic order, or give one to a crystal that really has none.", "A U can give moments to a compound with one d electron that really has none, as it does the metal SrVO₃, and VO₂, whose ions really pair."], "caution": "The crystal's structure or ground state is in some doubt; see the notes after the results.", "structure": {"cell": {"a": 9.791, "c": 3.011}, "sites": [["V", "8h", 0.1509, 0.3306, 0], ["O", "8h", 0.1591, 0.7923, 0], ["O", "8h", 0.1665, 0.5294, 0]], "relaxed_in": "r²SCAN+U (U = 1 eV on V)", "starting_structure": "a calculated one from the Alexandria database"}, "values": {"band_gap_eV": 2.27, "gap_type": "indirect", "valence_top_at": "near k = (1, 0, 0.23)", "conduction_bottom_at": "zone-boundary point k = (1, 0, 0)", "least_direct_gap_eV": 2.59, "least_direct_gap_at": "near k = (1, 0, 0.11)", "sizes_of_the_largest_moments_within_atomic_spheres_μB": {"V": 0.79}}, "measured": ["Measured on VO2 (monoclinic): band gap 0.7 eV (semiconducting phase below 67 C).", "Measured on VO2 (phase not stated): band gap 0.6 eV (insulating phase).", "Measured on VO2 (phase not stated): optical gap 0.6 eV (semiconducting low-temperature phase, approximate, gradual absorption edge, optical absorption)."], "ground_state": {"method": "r²SCAN+U", "program": "dft", "energy_above_hull_meV_per_atom": 60, "band_gap_eV": 0.8, "magnetic_order": "ferromagnetic"}, "notes_on_the_results": {"notes": ["Both edges belong to the majority spin.", "The remaining notes are on the crystal's structure and ground state.", "The crystal lies 60 meV per atom above another structure of this formula, one from our own calculations in space group P2_1/c.", "Another structure of this formula, a measured one (COD 3000344) in space group P2_1/c, lies 51 meV per atom below the crystal.", "The gap depends on the magnetic order: on the k-points of the final runs in r²SCAN+U, an order with opposed spins at +7.9 meV per V has a gap about 0.4 eV wider than the given order's."]}, "run_times": {"this_property": ["HSE06 single point with band energies (12 atoms, 81 k-points, bands at 6 k-points, spin-polarised): 46 s on 16 vCPUs (AMD EPYC)."]}}